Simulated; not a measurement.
{"formula": "LaMgPt4Al2", "space_group": "R-3m", "property": "relaxed structure and formation energy", "method": {"name": "r²SCAN", "program": "our DFT code", "known_error": "On alloys and other crystals with few anions or none in our tests, it missed measured formation enthalpies by 0.05 eV per atom and volumes by 1.5% on average. Its competing phases and elements may have used any of our builds. Put on one zero, their energies agreed within 0.13 meV per atom in nine of ten, but about one magnetic run in fifty ended in another state."}, "notes": ["A learned potential took the relaxation's first steps, and DFT finished it. No distortion of lower symmetry was looked for, except any that an order of spins or orbitals brings, so the crystal may be unstable against one.", "The values with spin–orbit coupling rest on a further run, with no atom moved. All the others leave it out. In our tests on six compounds, our DFT code and VASP differed by 0.01 eV per atom on average in the coupling's effect on the formation energy.", "The hull is built from a list of measured and predicted phases of these elements, in the same method. Most of those were relaxed by a learned potential and then loosely by DFT, which in a few left the potential's cell as it was.", "In our tests the cohesive energies of 22 transition metals missed by 0.4 eV per atom on average, and a compound carries its elements' errors in proportion.", "The states at the Fermi level are averaged over about 0.1 eV.", "A label such as Pt1 counts that element's sites, in the structure's order.", "The formation energy is relative to double hcp La, hcp Mg, fcc Pt and fcc Al.", "Our list of phases has no other structure of this formula, so none was compared."], "values": {"formation_energy_eV_per_atom": -1.094, "energy_above_hull_meV_per_atom": 34, "cohesive_energy_eV_per_atom": 5.54, "band_gap_eV": 0.0, "states_at_fermi_level_per_eV_per_atom": 0.38, "unenhanced_sommerfeld_coefficient_mJ_per_K2_per_mol_of_atoms": 0.89, "density_g_per_cm3": 11.59, "volume_Å3_per_atom": 17.87, "magnetic_order": "none", "formation_energy_with_spin_orbit_eV_per_atom": -1.061, "band_gap_with_spin_orbit_eV": 0.0, "states_at_fermi_level_with_spin_orbit_per_eV_per_atom": 0.37, "dimensions_of_bonding": 3, "is_polar": false, "nearest_neighbours_Å": {"Mg–Pt": 2.57, "Pt–Al": 2.58, "La–Pt": 3.13}, "neighbours": {"La": "6 Pt at 3.13 Å and 6 Al at 3.62 Å [2 more Pt at 3.58 Å]", "Mg": "8 Pt (2 at 2.57 and 6 at 2.64 Å) and 6 Al at 3.09 Å", "Pt1": "3 Mg at 2.64 Å, 4 Al (3 at 2.65 and 1 at 2.75 Å) and 6 Pt (3 at 2.98 and 3 at 3.07 Å)", "Pt2": "1 Mg at 2.57 Å, 3 Al at 2.58 Å, 3 Pt at 2.98 Å and 3 La at 3.13 Å", "Al": "7 Pt (3 at 2.58, 3 at 2.65 and 1 at 2.75 Å), 3 Mg at 3.09 Å and 3 La at 3.62 Å"}, "lowest_mixture_of_other_formulas": [{"formula": "LaPt2Al", "space_group": "Pnma", "share_of_atoms": 0.5, "formation_energy_eV_per_atom": -1.23, "structure_is_from": "OQMD"}, {"formula": "MgPt2Al", "space_group": "P4/mmm", "share_of_atoms": 0.5, "formation_energy_eV_per_atom": -1.027, "structure_is_from": "Alexandria"}], "energy_above_that_mixture_meV_per_atom": 34}, "structure": {"cell": {"a": 4.29, "c": 26.902}, "sites": [["La", "3a", 0, 0, 0], ["Mg", "3b", 0, 0, 0.5], ["Pt", "6c", 0, 0, 0.1331], ["Pt", "6c", 0, 0, 0.4046], ["Al", "6c", 0, 0, 0.2354]], "relaxed_in": "r²SCAN", "before_relaxation": {"source": "a calculated one from the Alexandria database", "space_group": "R-3m", "cell": {"a": 4.321, "c": 26.95}, "sites": [["La", "3a", 0, 0, 0], ["Mg", "3b", 0, 0, 0.5], ["Pt", "6c", 0, 0, 0.1326], ["Pt", "6c", 0, 0, 0.4035], ["Al", "6c", 0, 0, 0.236]]}}, "notes_on_the_results": {"notes": ["No lower state came from starting with parallel spins."]}, "run_times": {"relaxation_and_ground_state": ["The learned potential PET-MAD, first guess at the structure, which DFT may not use (8 atoms): 12 s on 4 vCPUs (AMD EPYC).", "Our DFT code, r²SCAN single point, 5 runs (8 atoms): from 9 s (256 k-points, light settings) to 17 s (722 k-points) on 4 vCPUs, summing to 61 s.", "Our DFT code, r²SCAN relaxation, 2 runs (8 atoms): 9 s (338 k-points, 5 steps) and 12 s (722 k-points, 4 steps) on 16 vCPUs (AMD EPYC).", "Our DFT code, r²SCAN single point with band energies (8 atoms, 392 k-points, bands at 156 k-points): 9 s on 16 vCPUs (AMD EPYC).", "Our DFT code, r²SCAN single point with density of states (8 atoms, 196 k-points, 1,568-point k-mesh for the density of states): 14 s on 4 vCPUs (AMD EPYC).", "Our DFT code, r²SCAN+SOC single point with density of states (8 atoms, 196 k-points, 1,568-point k-mesh for the density of states): 18 s on 16 vCPUs (AMD EPYC).", "Together these used 19 vCPU-minutes."]}}